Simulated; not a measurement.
{"formula": "DyAsTe", "space_group": "Pnma", "property": "electronic permittivity and Born charges", "method": {"name": "HSE06 perturbation theory, with the ions held, on the structure from r²SCAN", "program": "our DFT code", "known_error": "In our tests of HSE06 on 19 crystals without moments, the electronic permittivity was typically 2% from the measured one, and at worst 35% too low, but no tested crystal had 4f in the core."}, "notes": ["The structure's stability wasn't tested in HSE06.", "The values leave out spin–orbit coupling.", "The remaining notes are on the crystal's structure and ground state.", "Dy is calculated as trivalent, with its 4f electrons held in the core, so their moment and levels are left out. Its PAW file is pslibrary's, regenerated with an added f projector that was set by agreement with VASP.", "The ground state's values with spin–orbit coupling are our DFT code's without it, plus the changes that VASP finds in r²SCAN, since our DFT code can't add it with our PAW files that hold 4f electrons in the core."], "caution": "Some of these results are doubtful; see the notes after them.", "values": {"electronic_permittivity": null, "refractive_index": null, "principal_refractive_indices": null, "birefringence": null, "reflectance_below_the_gap": null, "electronic_polarisability_Å3_per_formula_unit": null, "electronic_permittivity_tensor": null, "born_charges_e": null}, "structure": {"cell": {"a": 7.534, "b": 4.049, "c": 9.917}, "sites": [["Dy", "4c", 0.2314, 0.25, 0.1583], ["As", "4c", 0.0958, 0.25, 0.4607], ["Te", "4c", 0.0846, 0.25, 0.8511]], "relaxed_in": "r²SCAN", "starting_structure": "a measured one from the Crystallography Open Database"}, "ground_state": {"method": "r²SCAN", "program": "our DFT code", "energy_above_hull_meV_per_atom": 0, "magnetic_order_without_4f_moments": "none"}, "notes_on_the_results": {"notes": ["The numbers that follow are only as calculated, and are too unsure to count as results. The response to a field didn't converge with the k-points of our usual mesh, and no finer one was run.", "Electronic permittivity ε∞, with the ions held: 15.97 along a, 17.54 along b and 12.90 along c, with a mean of 15.47. Well below the gap and above the vibrations, the mean gives a refractive index of 3.933, and the birefringence is 0.596.", "Born charges in e, as means over directions: Dy +3.55 (principal values +3.12, +3.34 and +4.19), As −0.65 (principal values −2.00, −0.04 and +0.09), Te −2.90 (principal values −3.44, −3.30 and −1.96).", "Where the gap without exact exchange is narrow or closed, as it is here, HSE06's electronic permittivity can be far off.", "The remaining notes are on the crystal's structure and ground state.", "The ground state's band edges weren't searched for again with spin–orbit coupling, so its gap with that may be too wide.", "Without spin–orbit coupling, a narrow gap in r²SCAN of a compound of Sb, Te, Hg or Tl can be too wide as well as too narrow."]}, "run_times": {"this_property": ["Our DFT code, HSE06 single point (12 atoms, 36 k-points): 2.3 min on 16 vCPUs (Intel Xeon).", "Our DFT code, HSE06 DFPT permittivity and Born charges with their ground state (12 atoms, 36 k-points): 12 min on 32 vCPUs (AMD EPYC).", "Together these used 6.8 vCPU-hours."]}}